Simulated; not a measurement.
{"formula": "VMn2Co3", "space_group": "Cmmm", "property": "electric field gradients and quadrupole couplings", "method": {"name": "r²SCAN", "program": "dft", "known_error": "In our tests on 74 crystals, none a known magnet or with a U, 83 quadrupole couplings lay typically 10% from the measured ones, but small ones can be far off, and in four salts with nearly degenerate d orbitals Fe's Mössbauer splittings were mostly 1.6 to 3 times too large."}, "notes": ["The gradients are for atoms at rest. Vzz is the tensor's principal value of largest size. A coupling is the size of eQVzz/h, for the isotope's tabulated quadrupole moment Q (Stone, IAEA, INDC(NDS)-0833, 2021). A site's number counts its element's sites in the structure's order.", "The gradients are those of the magnetic state, whose order, uneven filling of the orbitals or slight distortion can give a site a gradient or an asymmetry that the structure's symmetry forbids. Where it makes a site's atoms differ, the largest is given. An NQR line leaves out the hyperfine field of that order, which would split it.", "The remaining notes are on the crystal's structure and ground state.", "r²SCAN can give a metal moments that are too large, or that the real one lacks, and can choose the wrong order.", "r²SCAN's large moments on Mn made several metals' volumes over 5% too large in our tests."], "caution": "Some of these results are doubtful; see the notes after them.", "values": {"sites": {"V": {"Vzz_1e21_V_per_m2": 0.56, "asymmetry": 0.82, "Vzz_axis": "along c", "isotope": "51V", "quadrupole_coupling_size_MHz": 0.701, "highest_NQR_line_MHz": 0.139}, "Mn1": {"Vzz_1e21_V_per_m2": -0.87, "asymmetry": 0.03, "isotope": "55Mn", "quadrupole_coupling_size_MHz": 6.92, "highest_NQR_line_MHz": 2.08}, "Mn2": {"Vzz_1e21_V_per_m2": 0.36, "asymmetry": 0.71, "isotope": "55Mn", "quadrupole_coupling_size_MHz": 2.89, "highest_NQR_line_MHz": 0.801}, "Mn3": {"Vzz_1e21_V_per_m2": 1.05, "asymmetry": 0.08, "isotope": "55Mn", "quadrupole_coupling_size_MHz": 8.41, "highest_NQR_line_MHz": 2.52}, "Co1": {"Vzz_1e21_V_per_m2": 2.74, "asymmetry": 0.2, "isotope": "59Co", "quadrupole_coupling_size_MHz": 27.8, "highest_NQR_line_MHz": 5.93}, "Co2": {"Vzz_1e21_V_per_m2": -1.28, "asymmetry": 0.63, "isotope": "59Co", "quadrupole_coupling_size_MHz": 13.0, "highest_NQR_line_MHz": 2.68}}}, "structure": {"cell": {"a": 4.068, "b": 12.189, "c": 5.756}, "sites": [["V", "4i", 0, 0.337, 0], ["Mn", "2a", 0, 0, 0], ["Mn", "2d", 0, 0, 0.5], ["Mn", "4j", 0, 0.333, 0.5], ["Co", "4l", 0, 0.5, 0.2455], ["Co", "8n", 0, 0.1694, 0.241]], "relaxed_in": "r²SCAN", "starting_structure": "a calculated one from the Alexandria database"}, "ground_state": {"method": "r²SCAN", "program": "dft", "energy_above_hull_meV_per_atom": 0, "magnetic_order": "ferrimagnetic"}, "notes_on_the_results": {"notes": ["By Löwdin's projections, V's d orbitals hold 3.96 electrons, and dxy + dx²−y² − (dxz + dyz)/2 − dz² is +0.02, with z along the axis of Vzz. These counts move charge from anions to cations, so they compare only between sites with like neighbours, and to about 0.03 electron. A positive imbalance makes Vzz more positive, but uneven p orbitals, which aren't counted, often outweigh it.", "At Mn1, Mn2, Mn3, Co1 and Co2, a coarser mesh of k-points may change the gradient by up to a quarter, or by 0.04 × 10²¹ V/m² where it is small.", "Where the asymmetry is near 1, Vzz's sign and axis say little."]}, "run_times": {"this_property": ["r²SCAN single point with electric field gradients, 2 runs (12 atoms, spin-polarised): 58 s (576 k-points) and 86 s (1,344 k-points) on 16 vCPUs (AMD EPYC).", "r²SCAN single point (12 atoms, 576 k-points, spin-polarised): 64 s on 16 vCPUs (AMD EPYC).", "Together these used 55 vCPU-minutes."]}}